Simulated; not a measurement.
{"formula": "ZnCrTeO6", "space_group": "P-31c", "property": "magnetic ground state among collinear orders", "method": {"name": "r²SCAN", "program": "dft", "known_error": "On insulators without a U in our tests, it told rightly whether a magnet has a net moment or is an antiferromagnet in 124 of 135, missed measured ordered moments by 0.4 μB on average, and gave an order to 9 of 22 that really have none. Its competing phases and elements may have used one too. Put on one zero, their energies agreed within 0.13 meV per atom in nine of ten, but about one magnetic run in fifty ended in another state."}, "notes": ["The moments are spins alone, and a site's is that within a sphere whose radius is about 0.4 of its atom's shortest bond.", "The values with spin–orbit coupling rest on a further run, with no atom moved and the spins started along c. All the others leave it out."], "caution": "Some of these results are doubtful; see the notes after them.", "structure": {"cell": {"a": 5.012, "c": 8.952}, "sites": [["Zn", "2b", 0, 0, 0], ["Cr", "2c", "1/3", "2/3", 0.25], ["Te", "2d", "2/3", "1/3", 0.25], ["O", "12i", 0.0026, 0.3572, 0.134]], "relaxed_in": "r²SCAN", "starting_structure": "a calculated one from the Alexandria database"}, "values": {"magnetic_order": "ferromagnetic", "kind_of_order_is_decided_in_this_method": true, "net_moment_μB_per_formula_unit": 2.0, "magnetisation_T": 0.24, "site_moments_μB": {"Cr": 1.67, "O": [0.03, 0.0, -0.07]}, "with_spin_orbit": {"sizes_of_spin_moments_μB": {"Cr": 1.67}, "net_spin_moment_μB_per_formula_unit": 2.0}, "without_it_on_the_same_k_points": {"sizes_of_spin_moments_μB": {"Cr": 1.67}, "net_spin_moment_μB_per_formula_unit": 2.0}, "list_of_orders_from_another_structure_or_filling": [{"order": "parallel spins", "energy_meV_per_magnetic_atom": 0}, {"order": "spins opposed in half of the Cr–Cr pairs at 4.98 Å, 1/4 at 5.32 Å and half at 5.35 Å", "energy_meV_per_magnetic_atom": 3.2}, {"order": "spins opposed in half of the Cr–Cr pairs at 4.98 Å, 1/4 at 5.32 Å and all at 5.35 Å", "energy_meV_per_magnetic_atom": 3.3}, {"order": "spins opposed in none of the Cr–Cr pairs at 4.98 Å, all at 5.32 Å and all at 5.35 Å", "energy_meV_per_magnetic_atom": 4.1}, {"order": "spins opposed in all of the Cr–Cr pairs at 4.98 Å, half at 5.32 Å and none at 5.35 Å", "energy_meV_per_magnetic_atom": 23}]}, "ground_state": {"method": "r²SCAN", "program": "dft", "energy_above_hull_meV_per_atom": 62}, "notes_on_the_results": {"notes": ["By their coarse meshes of k-points, the list's energies can be several meV off.", "The runs in the list of orders had another structure, spin state or filling of the orbitals than the ground state, so their energies don't measure the coupling of its spins.", "This is the lowest state found from 22 collinear starts. The list's distances and energies, per Cr, are from rougher runs with fewer k-points, on one structure close to the final one. With the two compared states relaxed and with the full k-points, the best other state lies 2.8 meV per Cr higher. The list leaves out further states, from +4.1 up.", "Parallel spins gain 64 meV per Cr on leaving the crystal's symmetry, under which the electrons share a degenerate level's orbitals equally. That comes from filling some of those orbitals rather than others, together with the distortion, and mostly from the filling if the atoms hardly move.", "A distortion to a lower symmetry strains the crystal by up to 1.3% and shifts atoms by up to 0.08 Å, which is averaged out in the structure that is given. Before that averaging, Cr has 6 O (2 at 1.84, 2 at 1.94 and 2 at 1.96 Å).", "Without a U, the gap in r²SCAN of a compound with moments on an open d shell can be several times too narrow."]}}